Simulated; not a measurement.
{"step": "AlH3(N(CH3)3)* → AlH2(N(CH3)3)* + H*", "face": "D0₂₃-ZrAl₃(110)", "about": "Part of a network of reactions for the thermal atomic layer deposition of ZrAl3 on itself. The slab was cut from the crystal at rev-vdW-DF2's lattice (a = 4.007, c = 17.296 Å), and is 8.6 Å thick, with its lowest 57% of atoms held and Al outermost. In rev-vdW-DF2 it had the lowest surface energy of 26 endings of 5 low-index faces that aren't polar, each in its smallest cell, at chemical potentials midway between those of the film's equilibria with its two neighbouring solids. In rev-vdW-DF2's tests of this slab with Cl, CO and an adatom, a finer k-mesh than the energies' moved an energy of adsorption by up to 0.03 eV (1.9%), a wider cell (where the site was the same) by 0.01 eV (0.7%), and more held layers by 0.05 eV (3.6%), where the percentages are of those energies' mean size. The film is taken to be this form of the crystal, though it may grow in another, or be amorphous.", "method": "Plane-wave PAW DFT in our DFT code. rev-vdW-DF2 made the structures and vibrations, from starts that learned potentials proposed, and r²SCAN+rVV10, optB88-vdW and RPBE are single points on those structures. optB88-vdW is close kin to rev-vdW-DF2, so their agreement shows little, and RPBE has no dispersion, so it binds large fragments too weakly. A star marks what is adsorbed. Each fragment is alone in its cell on a clean face, where a film that grows is crowded and rough. Energies are electronic, with no zero-point energy unless they say so. The slab is Al66Zr18, with its lowest 48 atoms held, in a cell of 1.47 nm² by 27.5 Å, with a dipole correction. Its k-mesh is 2×2 shifted for structures and 3×3 shifted for energies, which are extrapolated from a Gaussian smearing of 0.2 eV. Each energy had a search for lower electronic states. rev-vdW-DF2's also tested for a magnet, and the other methods have spin only where it found one. Wavenumbers are with the slab held still, so by the reduced mass the stretch of a bond to one of its atoms is too low, by up to about half where that atom is much the lighter. Reactants and products are each at their lowest found, and apart, from runs that aren't among those timed here. For a metal complex that any cycle doses, a whole silane, H2, O2, O3 and N2O, that is only among the forms in which it lands from the gas. Free molecules and solids were relaxed in rev-vdW-DF2 too, in cells and meshes of their own, and each method has one cutoff for them and the slab. Atoms count as bonded within 1.22 times the sum of their covalent radii plus 0.1 Å, and hollows of different stacking aren't told apart.", "search": "The learned potential PET-MAD began 18 scans and 40 guesses with the bonds half made, and refined the lowest, which it also tried at 24 other places. Another learned potential climbed from 32 copies of the lowest tops. DFT tried 2 of the lowest paths, and a lower one may exist. Moves between sites and conformers are taken to be faster than the step. One calculator jumped between all these structures, which is the likely cause of any warning on its trajectory's energy.", "known_errors": ["Against 15 barriers of small molecules on Ru, Rh, Ir and NiAl, derived from measurements (three are those of functionals that match molecular beams, one of them RPBE), the mean absolute error was 0.41 eV (46% of the mean size) in rev-vdW-DF2, 0.50 (55%) in r²SCAN+rVV10, 0.35 (39%) in optB88-vdW and 0.16 (18%) in RPBE. On average rev-vdW-DF2 put the 7 from the gas 0.56 eV (77%) too low, the 5 splittings on the surface 0.29 eV (31%) too low and the 3 recombinations 0.28 eV (22%) too high. In rev-vdW-DF2, 29 differences between them of over 0.2 eV (0.87 on average) were 58% off, and 86% had the right sign. So rev-vdW-DF2 missed our pass mark (0.2 eV and 25%, with differences under 50% off and 85% right in sign). RPBE met it. Trends between faces are barely tested. No measured case had a halogen, a precursor or a large ligand, or was on Mo or a silicide.", "In all 26 whole reactions that were checked against tabulated enthalpies (of metal halides, carbonyls and RuO₄), all four methods put the way from the gaseous precursor to the film too far uphill, by a mean 1.6 to 1.9 eV a molecule (47% to 57% of the mean size). Their spread doesn't show this error, and how it's shared among the steps is unknown.", "A random 162 steps were searched again on PET-MAD alone, about three times as hard and from another seed. In rev-vdW-DF2 its top was over 0.1 eV lower (about 14% of a typical barrier) in 24, and that much higher in 11. Only 10 of the lower ones were converged saddles that lead to the products, and those were at most 0.5 eV lower.", "As a test of the program alone, VASP made r²SCAN+rVV10 single points on the same structures for 1099 steps of smaller fragments without spin. Its barriers differed from our DFT code's by a mean 0.004 eV (0.6% of their mean size), and by at most 0.03."], "outcome": "On the lowest proposed path DFT couldn't converge this step's saddle, so the barrier is only an estimate, which may be too high or too low. The top is no stationary point: DFT relaxed it with its reacting coordinates held where PET-MAD's path was highest, and with springs on any other bond within the adsorbate that was about to part. ", "reaction_energy_eV": {"rev-vdW-DF2": -0.1, "r²SCAN+rVV10": -0.12, "optB88-vdW": -0.06, "RPBE": -0.13, "range": "0.07 eV, 68% of their mean size (0.06 eV without RPBE)", "signs": "agree"}, "in_rev-vdW-DF2": {"apart": {"AlH3(N(CH3)3)*": "Al to 4 Al and 1 Zr; H to 1 Al (×3)", "AlH2(N(CH3)3)*": "Al to 2 Al and 1 Zr; H to 1 Al (×2)", "H*": "H to 2 Al"}, "at_the_top": {"bonds_to_the_slab_Å": {"Al1–Al(s)": [2.69, 2.69, 3.12], "Al1–Zr(s)": [2.77], "H15–Al(s)": [1.83], "H16–Al(s)": [1.65], "H17–Al(s)": [1.83]}, "own_bonds_Å": {"Al1–N6": 2.1, "C2–N6": 1.49, "N6–C7": 1.49, "N6–C11": 1.49, "Al1–H15": 1.76, "Al1–H17": 1.78}, "bader_charge_e": -1.29, "bader_charges_e": {"Al1": 1.17, "C2": 0.26, "N6": -1.12, "C7": 0.29, "C11": 0.27}, "work_function_eV": {"clean": 4.21, "with_it": 3.18}, "d_band_centre_of_the_bonded_atoms_when_clean_eV": 1.24, "largest_move_of_a_slab_atom_Å": 0.14, "wavenumbers_cm-1": "84i 59 75 102 137 160 186 250 261 280 316 319 337 410 418 500 513 523 623 798 956 971 974 1034 1080 1087 1121 1195 1214 1220 1224 1239 1388 1393 1420 1426 1432 1434 1449 1454 1463 1589 2914 2922 2926 2989 3010 3013 3026 3045 3047"}}, "run_times": ["a search for a fragment's poses with the learned potential PET-MAD (101 atoms): 1,052 s on 16 vCPUs (Intel Xeon).", "a search for a step's saddles with the learned potential PET-MAD (101 atoms): 887 s on 16 vCPUs (Intel Xeon).", "rev-vdW-DF2 search for a saddle and its ends in our DFT code, with the learned potential PET-MAD choosing the steps (101 atoms): 5,352 s on 16 vCPUs (Intel Xeon).", "rev-vdW-DF2 relaxation of a slab in our DFT code (84 atoms): 34 s on 16 vCPUs (Intel Xeon).", "rev-vdW-DF2 single point on a slab in our DFT code, with a search for lower electronic states, 3 runs (84 to 101 atoms): 20 to 343 s each on 16 vCPUs (AMD EPYC).", "r²SCAN+rVV10 single point on a slab in our DFT code, with a search for lower electronic states, 2 runs (84 to 101 atoms): 112 to 265 s each on 16 vCPUs (AMD EPYC, Intel Xeon).", "optB88-vdW single point on a slab in our DFT code, with a search for lower electronic states, 2 runs (84 to 101 atoms): 71 to 80 s each on 16 vCPUs (AMD EPYC, Intel Xeon).", "RPBE single point on a slab in our DFT code, with a search for lower electronic states, 2 runs (84 to 101 atoms): 30 to 45 s each on 16 vCPUs (AMD EPYC, Intel Xeon).", "searches for saddles and their ends with a learned potential, and not DFT (101 atoms): 13 s on one shared H100.", "rev-vdW-DF2 force constants of an adsorbate by finite differences in our DFT code, 3 runs (101 atoms): 417 to 1,894 s each on 16 vCPUs (AMD EPYC, Intel Xeon)."]}